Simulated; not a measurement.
{"formula": "EuB4O7", "space_group": "Pmn2_1", "property": "a calculation that gave no result", "of": {"calculation": "magnetocrystalline anisotropy", "settings": {"functional": "r2SCAN", "self-consistent": true}}, "method": {"name": "magnetocrystalline anisotropy, for the crystal as relaxed in r²SCAN", "program": "dft"}, "notes": ["The remaining notes are on the crystal's structure and ground state.", "r²SCAN can make the volume of a compound of divalent Eu 5% too small.", "r²SCAN puts europium's filled 4f states too high, so the real gap may be much wider than r²SCAN's.", "r²SCAN can choose the wrong magnetic order, or give one to a crystal that really has none."], "caution": "The crystal's structure or ground state is in some doubt; see the notes after the results.", "structure": {"cell": {"a": 10.723, "b": 4.43, "c": 4.237}, "sites": [["Eu", "2a", 0, 0.2101, 0], ["B", "4b", 0.1216, 0.6739, 0.4721], ["B", "4b", 0.2489, 0.822, 0.9969], ["O", "2a", 0, 0.7723, 0.5786], ["O", "4b", 0.1355, 0.7264, 0.1361], ["O", "4b", 0.1415, 0.3572, 0.544], ["O", "4b", 0.2222, 0.8681, 0.64]], "relaxed_in": "r²SCAN", "starting_structure": "a measured one from the Crystallography Open Database"}, "ground_state": {"method": "r²SCAN", "program": "dft", "energy_above_hull_meV_per_atom": 0, "magnetic_order": "ferromagnetic", "kind_of_order_is_decided_in_this_method": false}, "notes_on_the_results": {"notes": ["The anisotropy is not settled, since the spins' response to spin–orbit coupling comes out unstable. An unstable response may be the method's fault, or the calculated collinear order may be no minimum.", "The remaining notes are on the crystal's structure and ground state.", "Going by its formulas, the lowest mixture of competing phases holds more trivalent Eu than the crystal does. r²SCAN binds that ion too weakly, and so puts the crystal too low against that mixture.", "The magnetic order is undecided, since the lowest states are too close to rank with confidence.", "The gap depends on the order: in r²SCAN and on the same k-points, another state, with opposed spins and no net moment, has a gap that is 0.21 eV wider."]}, "run_times": {"this_calculation": ["r²SCAN single point with force-theorem magnetic anisotropy, stopped by an error, 3 runs (24 atoms, 64 k-points, spin-polarised): 50 to 63 s each on 16 vCPUs (AMD EPYC), summing to 2.7 min."]}}